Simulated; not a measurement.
{"formula": "BaAlSiH", "space_group": "P3m1", "property": "refractive index and optical absorption", "method": {"name": "r²SCAN by independent particles, moved to HSE06's gap, without excitons, local fields, phonons or spin–orbit coupling", "program": "dft", "known_error": "In our tests on 54 crystals with direct gaps over 1.2 eV, it missed the refractive index measured below the gap by 3% on average, while Abbe numbers were about a quarter too high, and absorption near the edge was often only half the measured."}, "notes": ["The onsets share the error of HSE06's gap. In our tests on 150 semiconductors to which it gave 1 to 4 eV, HSE06 missed the measured gap by 0.3 eV on average, and was up to about 1 eV too narrow in ionic ones.", "Coordinates of k are in the reciprocal axes of the conventional cell."], "caution": "Some of these results are doubtful; see the notes after them.", "structure": {"cell": {"a": 4.318, "c": 5.257}, "sites": [["Ba", "1a", 0, 0, 0], ["Al", "1b", "1/3", "2/3", 0.4622], ["Si", "1c", "2/3", "1/3", 0.5419], ["H", "1b", "1/3", "2/3", 0.1338]], "relaxed_in": "r²SCAN", "starting_structure": "a calculated one from the Materials Project"}, "values": {"refractive_index_at_long_wavelengths": 3.4, "electronic_permittivity": 11.6, "refractive_index_at_589_nm": 4.2, "refractive_index_at_589_nm_by_polarisation": {"across c": 4.44, "along c": 3.71}, "birefringence_at_long_wavelengths": 0.291, "birefringence_at_589_nm": 0.739, "abbe_number": null, "onset_of_direct_absorption_at_1_per_μm_eV": 1.64, "onset_above_band_gap_eV": 0.44, "onset_of_direct_absorption_at_10_per_μm_eV": 1.74, "direct_absorption_at_589_nm_per_μm": 17, "efficiency_of_an_ideal_solar_cell_0.5_μm_thick_by_direct_absorption_percent": 19.9}, "ground_state": {"method": "r²SCAN", "program": "dft", "energy_above_hull_meV_per_atom": 0, "magnetic_order": "none"}, "notes_on_the_results": {"notes": ["Every transition is moved up by 0.25 eV, which makes the least direct gap 1.64 eV, as in HSE06. The band gap in HSE06 is 1.20 eV, and without phonons nothing is absorbed between the two.", "The transition across r²SCAN's least direct gap, at a point near k = (0.42, 0, 0.16), is allowed: its Kane energy 2|p|²/m is 1.07 eV, as a mean over polarisations (0.78 across c and 1.6 along c).", "Up to 9 eV, the mean ε₂, smoothed, has a peak of 20 at 2.9 eV.", "Light of 589 nm lies above the direct gap, so the index there is the real part of a complex one, which we haven't tested and which can change fast with the wavelength. The mean index rises by 0.4263 from 656 to 486 nm, for an Abbe number of 7.5, which doesn't count, since the crystal absorbs at or near those wavelengths.", "Sunlight (AM1.5G) offers 40.2 mA/cm² above the band gap of 1.20 eV, of which a film 500 nm thick on a mirror, with no reflection at its front, absorbs 24.4 by direct transitions. With only the radiative loss of a perfect absorber with that gap, a film's efficiency would be 19.9%. With so indirect a gap a real film also absorbs with a phonon's help, as silicon does, and could be far more efficient.", "The remaining notes are on the crystal's structure and ground state.", "At its size, the gap in r²SCAN is typically 20 to 40% too narrow, by our tests, and can be under half the real one."]}, "run_times": {"this_property": ["HSE06 single point with band energies (4 atoms, 240 k-points, bands at 5 k-points): 23 s on 16 vCPUs (Intel Xeon).", "r²SCAN single point with independent-particle optics, 2 runs (4 atoms, 243 k-points): 5 s (1 k-point for the optics, 12 empty bands) and 19 s (22 empty bands) on 4 vCPUs (AMD EPYC).", "Together these used 7.7 vCPU-minutes."]}}